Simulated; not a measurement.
{"formula": "Nb2Fe3Pt4", "space_group": "C2/m", "property": "electric field gradients and quadrupole couplings", "method": {"name": "r²SCAN", "program": "dft", "known_error": "These runs use the DFT code's usual PAW data, as the ground state did."}, "notes": ["The gradients are for atoms at rest. Vzz is the tensor's principal value of largest size. A coupling is the size of eQVzz/h, for the isotope's tabulated quadrupole moment Q (Stone, IAEA, INDC(NDS)-0833, 2021). A site's number counts its element's sites in the structure's order.", "Spin–orbit coupling is left out, which can move the gradients at and beside Pt. In our tests it moved some heavy elements' by next to nothing, and Bi's in Bi₂Se₃ by over half.", "The gradients are those of the magnetic state, whose order, uneven filling of the orbitals or slight distortion can give a site a gradient or an asymmetry that the structure's symmetry forbids. Where it makes a site's atoms differ, the largest is given. An NQR line leaves out the hyperfine field of that order, which would split it.", "The remaining notes are on the crystal's structure and ground state.", "r²SCAN puts the magnetic metals Cr, Fe and Co too low in energy beside many of their compounds, so one that has been made can seem unstable, most of all where that element is among its competing phases.", "r²SCAN can give a metal moments that are too large, or that the real one lacks, and can choose the wrong order."], "caution": "Some of these results are doubtful; see the notes after them.", "values": {"sites": {"Nb": {"Vzz_1e21_V_per_m2": 1.62, "asymmetry": 0.79, "isotope": "93Nb", "quadrupole_coupling_size_MHz": 12.5, "highest_NQR_line_MHz": 1.97}, "Fe1": {"Vzz_1e21_V_per_m2": 4.06, "asymmetry": 0.09}, "Fe2": {"Vzz_1e21_V_per_m2": -1.89, "asymmetry": 0.4}, "Pt1": {"Vzz_1e21_V_per_m2": -3.54, "asymmetry": 0.18, "Vzz_axis": "at 51° to its shortest bond (to Fe)"}, "Pt2": {"Vzz_1e21_V_per_m2": 3.49, "asymmetry": 0.48, "Vzz_axis": "along b"}}}, "structure": {"cell": {"a": 8.82, "b": 3.867, "c": 8.244, "beta": 109.14}, "sites": [["Nb", "4i", 0.3299, 0, 0.7752], ["Fe", "2a", 0, 0, 0], ["Fe", "4i", 0.3383, 0, 0.4466], ["Pt", "4i", 0.0096, 0, 0.3363], ["Pt", "4i", 0.3348, 0, 0.1123]], "relaxed_in": "r²SCAN", "starting_structure": "a calculated one from the Alexandria database"}, "ground_state": {"method": "r²SCAN", "program": "dft", "energy_above_hull_meV_per_atom": 72, "magnetic_order": "ferromagnetic"}, "notes_on_the_results": {"notes": ["By Löwdin's projections in the DFT code, Pt1's d orbitals hold 8.93 electrons, and dxy + dx²−y² − (dxz + dyz)/2 − dz² is −0.02, with z along the axis of Vzz; Pt2's d orbitals hold 8.91 electrons, and dxy + dx²−y² − (dxz + dyz)/2 − dz² is 0.00, with z along the axis of Vzz. These counts move charge from anions to cations, so they compare only between sites with like neighbours, and to about 0.03 electron. A positive imbalance makes Vzz more positive, but uneven p orbitals, which aren't counted, often outweigh it.", "The gradient at Pt1 and Pt2 is what is left of large parts that cancel.", "At Nb, Fe1 and Fe2, a coarser mesh of k-points may change the gradient by up to a quarter, or by 0.04 × 10²¹ V/m² where it is small.", "We haven't compared a gradient at Pt1 and Pt2 with measurement, so the known error doesn't cover it."]}, "run_times": {"this_property": ["r²SCAN single point with electric field gradients (9 atoms, 3,267 k-points, spin-polarised): 2.5 min on 16 vCPUs (Intel Xeon).", "r²SCAN single point with electric field gradients on a coarser k-mesh as a check (9 atoms, 1,512 k-points, spin-polarised): 96 s on 16 vCPUs (Intel Xeon).", "r²SCAN single point (9 atoms, 675 k-points, spin-polarised): 49 s on 16 vCPUs (AMD EPYC).", "Together these used 78 vCPU-minutes."]}}